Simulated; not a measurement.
{"formula": "Ge4TeSe3", "space_group": "R3m", "property": "point defect", "of": {"defect": "F on Se's site"}, "method": {"name": "r²SCAN+rVV10 supercell at one k-point, searched from several starting structures in PBEsol, corrected for its size, and set against HSE06's band edges, with the energies of the states that are stable or nearly so from a larger supercell of 96 atoms", "program": "VASP 6.6.1, with our DFT code for the band edges and the permittivity, and pydefect 0.10.1 for the correction", "known_error": "Twenty donors' levels were 0.15 eV from measured ones on average, but the seven deeper than 0.1 eV were 0.4 off and the worst 1.4; formation energies were 0.5 eV off for Schottky and Frenkel pairs, nearly all in halides, and a like calculation of neutral oxygen vacancies was 0.8 eV off; those tests had no larger supercell."}, "notes": ["Charges from +1 to −1 were calculated, in a supercell of 48 atoms whose images lie 9.9 Å apart. There, at one mean-value k-point, away from Γ, VASP relaxed eleven defect structures with PBEsol, and then, with r²SCAN+rVV10, the best at each charge that the defect held. A relaxation stops, often at its first step in the second functional, once it is predicted to gain under 4 meV more in the first or 8 meV in the second, and that gain is counted. One that runs out of steps may have up to 50 meV left. The size correction (after Kumagai and Oba) uses a static permittivity of 30 to 68 by axis, from our DFT code's perturbation theory with r²SCAN. That functional gives this crystal a direct gap of only 0.25 eV, so the permittivity is a rough one, from a coarse k-mesh that avoids the points of high symmetry.", "The remaining notes are on the crystal's structure and ground state.", "The ground state's two gaps alone don't show whether spin–orbit coupling has inverted the bands.", "With spin–orbit coupling a gap in r²SCAN+rVV10 is usually too narrow, unless the bands are inverted, so it needn't be nearer the real one than the gap without."], "caution": "Some of these results are doubtful; see the notes after them.", "structure": {"cell": {"a": 7.955, "c": 10.702}, "sites": [["Ge", "3a", 0, 0, 0], ["Ge", "9b", 0.1599, 0.8401, 0.3338], ["Te", "3a", 0, 0, 0.5296], ["Se", "9b", 0.1672, 0.8328, 0.8763]], "relaxed_in": "r²SCAN+rVV10", "starting_structure": "an ordered model of a disordered alloy, made by putting other elements into a structure from the Materials Project or the Crystallography Open Database and relaxing it with the learned potential PET-OMat"}, "values": {"host_band_gap_eV": 0.36, "stable_charges": [1, 0], "further_charges_may_be_stable": true, "transition_levels": [{"charges": "+1/0", "above_valence_band_eV": 0.36, "below_conduction_band_eV": 0.0, "kind": "shallow donor"}], "formation_energy_with_fermi_level_at_valence_band_top_eV": {"+1": 1.48, "0": 1.84, "-1": 2.31}, "formation_energy_with_fermi_level_in_mid_gap_eV": 1.66, "growth_for_these_energies": {"favours_the_defect": "most", "chemical_potentials_from_elements_at_0_K_eV": {"F": -3.33, "Se": -0.48}, "in_equilibrium_with": ["the phases into which the crystal would decompose, in its place", "elemental Ge", "solid GeTe from Alexandria", "solid Ge₃F₈ from the Materials Project"]}}, "ground_state": {"method": "r²SCAN+rVV10", "program": "our DFT code", "energy_above_hull_meV_per_atom": 65, "magnetic_order": "none"}, "notes_on_the_results": {"notes": ["Aligned by the mean electrostatic potential, HSE06's valence-band top lies 0.03 eV below r²SCAN+rVV10's, and its conduction-band bottom 0.11 eV above r²SCAN+rVV10's, whose gap is 0.22 eV with the supercell's settings. These values leave out spin–orbit coupling, which narrows the ground state's gap by 0.11 eV. Unless it is said below, a deep level stays put while those edges move, so its depth changes by that edge's shift.", "With r²SCAN+rVV10, VASP also relaxed the states that are stable or nearly so in a larger supercell, of 96 atoms whose images lie 14.1 Å apart, and corrected them likewise. That changed their energies by +0.58 eV at +1, +0.91 eV at 0 and +1.29 eV at −1. The results include those changes, while the structures and any other state's energy are the first cell's. Counting from the valence-band top, the first cell alone gave (+1/−1) at 0.06 eV. A still larger cell might move the formation energy by up to as much again, either way.", "The level (+1/0) is shallow: no deeper state of its electron was found by a search that began in PBEsol, and a hydrogen-like model with a calculated band mass of 0.25 free-electron masses binds it by under 0.01 eV. No negative state was found to be stable in the gap (though the crossing (+1/−1) lies only 0.05 eV inside the conduction band).", "At a charge of +1, it has 2 Ge at 2.06 Å, where Se had 3 Ge at 2.61 to 2.66 Å, and lies 0.8 Å off the site, and one Ge atom has moved 0.8 Å towards the defect's site.", "At a charge of −1 it or the atoms near it can rearrange, but the best such structure that was found misses being stable by 0.10 eV where it comes nearest: it has 1 Ge at 1.88 Å, where Se had 3 Ge at 2.61 to 2.66 Å, and lies 1.1 Å off the site, and 2 Ge atoms have moved 0.8 to 1.0 Å towards the defect's site.", "These energies put the crystal 65 meV per atom above its competing phases of other formulas, so it is taken as level with them, which narrows the chemical potentials' range or fixes them.", "F₂ is taken as no richer than at 1000 K and 1 bar, and all else is at 0 K. No growth is in equilibrium with so unstable a crystal. Its own atoms' chemical potentials are on average 0.07 eV higher than those that are used, and one element's may be several times that, which would shift the formation energies, but not the levels.", "A DX centre isn't ruled out, since the search tried only a few distorted starting structures at a charge of −1. At a charge of +1, 0 and −1 the larger supercell changed the energy by far more than is usual, so the two cells may have relaxed to different structures, and the energies and levels there are less sure. Only the nearest neighbours are listed, so longer bonds may be left out.", "The remaining notes are on the crystal's structure and ground state.", "In r²SCAN+rVV10, a gap as narrow as this crystal's is often half the real one, or less."]}, "run_times": {"this_property": ["Our DFT code, r²SCAN single point, 2 runs (8 atoms): 5 s (54 k-points) and 8 s (200 k-points) on 4 vCPUs (AMD EPYC).", "Our DFT code, r²SCAN single point with band energies, 5 runs (8 atoms): from 7 s (112 k-points, bands at 27 k-points) to 14 s (112 k-points, bands at 101 k-points) on 4 vCPUs (AMD EPYC), summing to 44 s.", "Our DFT code, HSE06 single point with band energies, 3 runs (8 atoms, 108 k-points, bands at 3 k-points): 64 to 75 s each on 16 vCPUs (AMD EPYC), summing to 3.5 min.", "Our DFT code, r²SCAN DFPT permittivity and Born charges with their ground state (8 atoms, 50 k-points): 2.8 min on 4 vCPUs (AMD EPYC).", "Our DFT code, r²SCAN DFPT Γ-point phonons with their ground state (8 atoms, 50 k-points): 23 s on 16 vCPUs (AMD EPYC).", "pydefect, finite-size charge corrections, 12 runs: 2 to 3 s each on 4 vCPUs, summing to 25 s.", "Its runs, timed or not, include those on the perfect crystal, and any on an element, but not those behind its hull of competing phases."]}}